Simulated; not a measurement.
{"formula": "Sc3FeC4", "space_group": "Immm", "property": "surface energy and work function", "of": {"face": "(1 0 1)", "terminations": ["Sc, with Sc at 0.62 Å and 2 C at 1.24 Å beneath it as cut", "Sc, with 2 C at 0.62 Å beneath it as cut"]}, "method": {"name": "r²SCAN on a slab", "program": "dft", "known_error": "In our r²SCAN tests on four faces of Fe and Ni, work functions were 0.25 to 1.0 eV too low, and Fe's mean surface energy matched measurement; other magnets' are untested."}, "notes": ["Those differ slightly, which adds to the error of any difference between the runs, and can by itself fail a check.", "The slab was started in the crystal's magnetic order, and no other was tried at the face.", "The surface stress is rough: in our test on one face of a metal, it went from 0.8 to 1.9 N/m with the mesh and the thickness.", "The moments are sizes, for each element's outermost atoms, however deep those lie. Each is within a sphere whose radius is about 0.4 of its atom's shortest bond, so a change in that bond at the face changes the value by that alone.", "The slab's two sides differ, so its energy and stress are their means, and any pair of numbers is in the order of the terminations.", "The slab is bare and stoichiometric. A learned potential (PET-OMat) chose its cut and starting positions, from which r²SCAN relaxed it, with its middle held. A reconstruction may have been missed, and no other thickness was tried.", "The remaining notes are on the crystal's structure and ground state.", "r²SCAN can give a metal moments that are too large, or that the real one lacks, and can choose the wrong order."], "caution": "Some of these results are doubtful; see the notes after them.", "structure": {"cell": {"a": 3.429, "b": 4.368, "c": 11.973}, "sites": [["Sc", "2a", 0, 0, 0], ["Sc", "4j", 0.5, 0, 0.3114], ["Fe", "2c", 0.5, 0.5, 0], ["C", "8l", 0, 0.334, 0.3758]], "relaxed_in": "r²SCAN", "starting_structure": "a measured one from the Crystallography Open Database", "slab": {"atoms": 64, "thickness_A": 13.2, "surface_cell": {"a": 6.6, "b": 8.74, "gamma": 70.7}}}, "values": {"mean_surface_energy_J_per_m2": 2.21, "work_function_eV": [3.19, 2.09], "mean_tensile_surface_stress_averaged_over_directions_N_per_m": 1.2, "outer_atoms_move_out_from_slab_middle_A": [{"Sc": -0.15}, {"Sc": -0.16}], "moment_within_spheres_of_topmost_atoms_μB": [{"Fe": {"least": 1.46, "greatest": 1.79}}, {"Fe": 2.34}], "their_moment_within_spheres_in_the_crystal_μB": [{"Fe": {"least": 1.54, "greatest": 2.26}}, {"Fe": {"least": 1.54, "greatest": 2.26}}]}, "ground_state": {"method": "r²SCAN", "program": "dft", "energy_above_hull_meV_per_atom": 0, "magnetic_order": "ferrimagnetic"}, "notes_on_the_results": {"notes": ["The final run, on a finer mesh than the relaxation's, leaves forces of up to 0.16 eV/Å, so the moves are rough.", "The cut breaks 29.4 Sc–C (2.37 to 2.39 Å), 25.7 Sc–Sc (3.12 to 3.43 Å) and 14.7 Sc–Fe (2.77 to 2.84 Å) bonds per nm², for the two new faces together.", "Another cut of this face gives 2.24 J/m².", "The remaining notes are on the crystal's structure and ground state.", "In its magnetic order, a distortion shifts atoms by up to 0.02 Å, which is averaged out in the structure that is given."]}, "run_times": {"this_property": ["The learned potential PET-OMat, first guess at the structure, which DFT may not use (16 atoms): 11 s on 4 vCPUs (AMD EPYC).", "The learned potential PET-OMat, screening and relaxations of candidate slabs, 4 runs: from 20 s (at most 96 atoms) to 5.1 min (at most 96 atoms, 13 faces) on 16 vCPUs, summing to 8.8 min.", "r²SCAN relaxation in a fixed cell, 3 runs (spin-polarised, cell with vacuum): from 74 s (32 atoms, 55 k-points, 5 steps) to 8.8 min (112 atoms, 15 k-points, 6 steps) on 16 vCPUs (AMD EPYC), summing to 15 min.", "r²SCAN single point, 6 runs (spin-polarised): from 88 s (16 atoms, 1,232 k-points) to 9.2 min (112 atoms, 35 k-points, cell with vacuum) on 16 vCPUs (AMD EPYC), summing to 22 min.", "r²SCAN relaxation in a fixed cell (64 atoms, 30 k-points, spin-polarised, cell with vacuum, 9 steps): 75 min on 16 vCPUs (AMD EPYC).", "r²SCAN single point (64 atoms, 63 k-points, spin-polarised, cell with vacuum): 64 min on 16 vCPUs (AMD EPYC).", "Together these used 49 vCPU-hours.", "These runs were for 4 cuts of its faces together."]}}